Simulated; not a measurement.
{"formula": "Se", "space_group": "P3_221", "property": "relaxed structure and ground state", "method": {"name": "HSEsol", "program": "dft", "in_general": "The crystal is relaxed with density functional theory in a plane-wave PAW code, using HSEsol, a hybrid of PBEsol with a quarter of exact exchange at short range, with spin. DFT starts from a learned potential's guess (PET-MAD or PET-OMat) where that lies near the starting structure, and from the starting structure too where the guess goes far. A few collinear magnetic orders are tried wherever a moment survives, and the relaxation keeps the starting symmetry unless such an order lowers it. All this is at 0 K, for perfectly ordered crystals, without zero-point energy, spin–orbit coupling, a Hubbard U or long-range dispersion forces. Here r²SCAN relaxes each crystal first and searches its magnetic orders. HSEsol then relaxes it again on a coarser k-mesh, and its energy is corrected to the usual mesh by the change that r²SCAN shows between the two. In HSE06, where we tested it, that leaves an error of about 2 meV per atom in an insulator, and up to 20 in a metal. Where both functionals give a crystal no moments and a gap of over 0.15 eV, and r²SCAN shows that the coarser mesh displaces its structure, that is corrected in the same way.", "caveats": ["HSEsol keeps HSE06's screening length, which HSE06's authors chose partly by its agreement with 13 solids' measured band gaps, and this crystal may have been among them."]}, "structure": {"cell": {"a": 4.333, "c": 4.936}, "sites": [["Se", "3a", 0.2253, 0, "2/3"]], "relaxed_in": "HSEsol", "starting_structure": "a measured one from the Crystallography Open Database", "before_relaxation": {"space_group": "P3_221", "cell": {"a": 4.355, "c": 4.949}, "sites": [["Se", "3a", 0.217, 0, "2/3"]]}}, "values": {"volume_Å3_per_atom": 26.75, "density_g_per_cm3": 4.9, "formation_energy_eV_per_atom": 0.0, "band_gap_eV": 1.71, "least_direct_gap_eV": 1.93, "magnetic_order": "none"}, "measured": ["Measured at an unlisted temperature: a = 4.355 Å and c = 4.949 Å (Wyckoff, Crystal Structures, volume 1, 1963; COD 9008579). The relaxed volume is 1.3% smaller. In the measured cell, the relaxed fractional coordinates put every atom within 0.04 Å of its measured place."], "notes_on_the_results": {"notes": ["Relaxed Se: space group P3_221, 3 atoms in the primitive cell, 26.75 Å³ per atom, 4.90 g/cm³", "Neighbours: Se has 2 Se at 2.36 Å (103° apart).", "The strongest bonds, judged by their lengths, form chains, and the shortest contact between those is Se–Se at 3.41 Å.", "Formation energy: 0.000 eV per atom, from trigonal Se (space group P3_121).", "Magnetism: no moments.", "r²SCAN had relaxed the crystal to 29.27 Å³ per atom.", "Band gap (HSEsol): 1.71 eV, indirect, from L to H. The least direct gap is 1.93 eV, at a point near k = (0.35, 0.29, 0.5). On this structure r²SCAN's gap is 1.26 eV, and its least direct gap is 1.47 eV. Here k is in the reciprocal axes of the conventional cell."]}, "run_times": {"this_calculation": ["r²SCAN single point, 3 runs (3 atoms): from 2 s (4×4×4 k-mesh) to 9 s (800 k-points) on 4 vCPUs (Intel Xeon), summing to 19 s.", "r²SCAN relaxation, 2 runs (3 atoms): 14 s (486 k-points, 2 steps) and 17 s (5×5×5 k-mesh, 7 steps) on 4 vCPUs (Intel Xeon).", "HSEsol relaxation (3 atoms, 4×4×4 k-mesh, 7 steps): 74 s on 16 vCPUs (Intel Xeon).", "r²SCAN single point with band energies, 5 runs (3 atoms, 135 k-points): from 4 s (bands at 42 k-points) to 10 s (bands at 126 k-points) on 4 vCPUs (Intel Xeon), summing to 29 s.", "HSEsol single point with band energies (3 atoms, 243 k-points, bands at 4 k-points): 43 s on 16 vCPUs (AMD EPYC).", "Together these used 36 vCPU-minutes."]}}